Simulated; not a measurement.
{"formula": "Ca3In2As4", "space_group": "Pnnm", "property": "point defect", "of": {"defect": "interstitial In"}, "method": {"name": "HSE06 supercell at one k-point, with the atoms held where r²SCAN+rVV10 left them after a search in PBEsol, and corrected for its size", "program": "VASP 6.6.1, with our DFT code for the band gap and the permittivities, our DFT code for the step to the valence-band top, and pydefect 0.10.1 for the correction", "known_error": "This sort of defect wasn't checked systematically, but donors' levels deeper than 0.1 eV were 0.3 eV from measured ones on average, and anion vacancies' 0.5 eV. Any check of this hybrid's levels against measurement, here or in the notes, used r²SCAN's step from the supercell's highest filled level to the valence-band top. None was repeated with the hybrid's own step, which is used here. That step is calculated in our DFT code, and is taken to be the same in VASP."}, "notes": ["Charges from +3 to −3 were calculated, in a supercell of 72 atoms whose images lie 10.9 Å apart. There, at one mean-value k-point, away from Γ, VASP relaxed 18 defect structures with PBEsol, and then, with r²SCAN+rVV10, the best at each charge that the defect held. A relaxation stops, often at its first step in the second functional, once it is predicted to gain under 4 meV more in the first or 8 meV in the second, and that gain is counted. One that runs out of steps may have up to 50 meV left. The size correction (after Kumagai and Oba) uses a static permittivity of 16 to 24 by axis.", "Each charge's spin was chosen at a k-point that splits degenerate levels, and in PBEsol unless another came close there, so a higher one may be the true one. Only its likeliest places were calculated, so a lower one may have been missed. Only the nearest neighbours are listed, so longer bonds may be left out."], "caution": "Some of these results are doubtful; see the notes after them.", "values": {"host_band_gap_eV": 0.88, "stable_charges": [3, 2, 1, 0], "transition_levels": [{"charges": "+3/+2", "above_valence_band_eV": 0.31, "below_conduction_band_eV": 0.57}, {"charges": "+2/+1", "above_valence_band_eV": 0.33, "below_conduction_band_eV": 0.54}, {"charges": "+1/0", "above_valence_band_eV": 0.88, "below_conduction_band_eV": 0.0, "kind": "shallow donor"}]}, "structure": {"cell": {"a": 6.606, "b": 16.095, "c": 4.314}, "sites": [["Ca", "2a", 0, 0, 0], ["Ca", "4g", 0.2779, 0.1954, 0], ["In", "4g", 0.14, 0.4117, 0], ["As", "4g", 0.2289, 0.827, 0], ["As", "4g", 0.2576, 0.5708, 0]], "relaxed_in": "r²SCAN+rVV10", "starting_structure": "a calculated one from the Materials Project"}, "ground_state": {"method": "r²SCAN+rVV10", "program": "our DFT code", "energy_above_hull_meV_per_atom": 0, "magnetic_order": "none"}, "notes_on_the_results": {"notes": ["VASP then ran HSE06 on four of the defect's structures and on the perfect cell, with the atoms held. Those are the states that were stable in r²SCAN or might become so, and the hybrid hasn't tested any other charge. The valence-band top is the perfect cell's highest level, moved by HSE06's own step from its k-point to the true top, and the gap of 0.9 eV is HSE06's by our DFT code. The step from the perfect cell's highest filled level to the valence-band top is 0.35 eV, by two HSE06 runs in our DFT code on r²SCAN+rVV10's structures: the perfect supercell at its one k-point, and the crystal's own cell on a k-mesh. Having only one k-point shifts that level, usually downwards through the exact exchange, and counting the step from it cancels that error.", "As the Fermi level rises through the gap, the defect's charge goes from +3 to +2, then +1, then 0. (+3/+2) lies 0.31 eV above the valence-band top and 0.57 eV below the conduction-band bottom. (+2/+1) lies 0.33 eV above the valence-band top and 0.54 eV below the conduction-band bottom. (+1/0) is shallow: no deeper state of its electron was found, and a hydrogen-like model with a calculated band mass of 0.14 free-electron masses binds it by under 0.01 eV. No negative state was found to be stable in the gap.", "Counting from the valence-band top, the study from r²SCAN+rVV10's energies, in the same gap, has (+3/+2) at 0.21 eV; (+2/+1) at 0.30 eV; (+1/0) shallow, under 0.01 eV from the conduction-band bottom by a hydrogen-like model.", "At a charge of +3, it has 4 As at 2.56 to 2.72 Å and 1 Ca at 3.08 Å. At a charge of +2, with one unpaired electron and 43% of the atoms' spin on one In and one As, it has 4 As at 2.62 to 2.83 Å and 3 Ca at 2.97 to 3.17 Å, and one Ca atom has moved 0.7 Å away from it. At a charge of +1, it has 4 In at 3.01 Å, 6 As at 3.00 to 3.24 Å and 4 Ca at 3.28 to 3.49 Å.", "A shallow level's depth isn't the hybrid's own, since the model takes its mass and permittivity from the study in r²SCAN. The charge +2 is stable by only 0.01 eV, which is within this method's error, so it may not be stable at all.", "The remaining notes are on the crystal's structure and ground state.", "Learned potentials relaxed some other structures of this formula and put them higher, and DFT didn't calculate them, so one may still be lower.", "At its size, the gap in r²SCAN+rVV10 is typically 20 to 40% too narrow, by our tests, and can be under half the real one."]}, "run_times": {"this_property": ["Our DFT code, r²SCAN single point, 2 runs (18 atoms): 15 s (24 k-points) and 22 s (84 k-points) on 4 vCPUs (AMD EPYC).", "Our DFT code, r²SCAN single point with band energies (18 atoms, 48 k-points, bands at 90 k-points): 24 s on 16 vCPUs (AMD EPYC).", "Our DFT code, r²SCAN single point with band energies (18 atoms, 48 k-points, bands at 4 k-points): 20 s on 4 vCPUs (AMD EPYC).", "Our DFT code, HSE06 single point with band energies (18 atoms, 32 k-points, bands at 1 k-point): 1.9 min on 32 vCPUs (Intel Xeon).", "Our DFT code, r²SCAN single point with band energies (18 atoms, 64 k-points, bands at 4 k-points): 21 s on 4 vCPUs (AMD EPYC).", "Our DFT code, r²SCAN DFPT Γ-point phonons, permittivity and Born charges with their ground state (18 atoms, 84 k-points, further k-points of its own for the field's response): 8.8 min on 16 vCPUs (Intel Xeon).", "pydefect, finite-size charge corrections, 28 runs: 2 to 3 s each on 4 vCPUs, summing to 63 s.", "Our DFT code, HSE06 single point of the perfect supercell for the step to the valence-band top (72 atoms, 1 k-point): 40 s on 16 vCPUs (Intel Xeon).", "Our DFT code, HSE06 single point with band edges for the step to the valence-band top (18 atoms, 48 k-points): 41 s on 16 vCPUs (Intel Xeon).", "Its runs, timed or not, include those on the perfect crystal, and the semilocal search for the defect's structures."]}}